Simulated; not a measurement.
{"formula": "K2Mo2O7", "space_group": "P-1", "property": "relaxed structure and ground state", "method": {"name": "PBE+U (U = 4.38 eV on Mo)", "program": "dft", "in_general": "The crystal is relaxed with density functional theory in a plane-wave PAW code, using PBE+U, with spin. That is PBE, a GGA functional, with Dudarev's U of 2.4 eV on V, 2.8 eV on Cr, 3.9 eV on Mn, 3.5 eV on Fe, 3.32 eV on Co, 6.2 eV on Ni, 4.38 eV on Mo and 6.2 eV on W. DFT starts from a learned potential's guess (PET-MAD or PET-OMat) where that lies near the starting structure, and from the starting structure too where the guess goes far. A few collinear magnetic orders are tried wherever a moment survives, and the relaxation keeps the starting symmetry unless such an order, or an order of the orbitals, lowers it. All this is at 0 K, for perfectly ordered crystals, without zero-point energy, spin–orbit coupling or long-range dispersion forces. Each U acts on the metal's d orbitals, made orthogonal to its neighbours' orbitals. The values are those that Wang et al. use (2021, Sci. Rep. 11, 15496), but we refitted V's, Cr's and Fe's to measured enthalpies, since theirs act on other orbitals and are too strong on these. With a U the d electrons can settle in several states. So where a magnetic ion's electrons have a choice of orbitals, or a magnet has little or no gap, the DFT code searches for the lowest state within the cell. Where its orbitals have less symmetry than the crystal, the atoms are free to follow.", "caveats": ["The reference energies of O₂, F₂, Cl₂ and each metal with a U, and most values of U, were fitted to measured formation enthalpies, which may have included this crystal's."]}, "structure": {"cell": {"a": 7.093, "b": 7.396, "c": 7.742, "alpha": 81.35, "beta": 69.4, "gamma": 85.96}, "sites": [["K", "2i", 0.1971, 0.3406, 0.3362], ["K", "2i", 0.2509, 0.8797, 0.0652], ["Mo", "2i", 0.2642, 0.4071, 0.7975], ["Mo", "2i", 0.3286, 0.8503, 0.5553], ["O", "2i", -0.0045, 0.5961, 0.1599], ["O", "2i", 0.1302, 0.9547, 0.7163], ["O", "2i", 0.2076, 0.7166, 0.4583], ["O", "2i", 0.3305, 0.2703, 0.9746], ["O", "2i", 0.3539, 0.643, 0.7633], ["O", "2i", 0.3868, 0.3116, 0.5887], ["O", "2i", 0.435, 0.0349, 0.3653]], "relaxed_in": "PBE+U (U = 4.38 eV on Mo)", "starting_structure": "a measured one from the Crystallography Open Database", "before_relaxation": {"space_group": "P-1", "cell": {"a": 6.95, "b": 7.24, "c": 7.51, "alpha": 82.5, "beta": 68, "gamma": 88}, "sites": [["K", "2i", 0.191, 0.3342, 0.3467], ["K", "2i", 0.2627, 0.8816, 0.0627], ["Mo", "2i", 0.255, 0.4122, 0.8045], ["Mo", "2i", 0.328, 0.8496, 0.5528], ["O", "2i", 0.0159, 0.5869, 0.1488], ["O", "2i", 0.1211, 0.9584, 0.7163], ["O", "2i", 0.211, 0.7072, 0.4487], ["O", "2i", 0.3221, 0.2749, 0.9817], ["O", "2i", 0.3384, 0.6463, 0.7686], ["O", "2i", 0.3829, 0.3165, 0.5852], ["O", "2i", 0.4449, 0.0365, 0.355]]}}, "values": {"volume_Å3_per_atom": 17.08, "density_g_per_cm3": 3.38, "formation_energy_eV_per_atom": -2.137, "band_gap_eV": 3.51, "least_direct_gap_eV": 3.53, "magnetic_order": "none"}, "measured": ["Measured at an unlisted temperature: a = 6.950 Å, b = 7.240 Å, c = 7.510 Å, α = 82.50°, β = 68.00° and γ = 88.00° (Kristallografiya 16, 742, 1971; COD 1530332). The relaxed volume is 8.2% larger. In the measured cell, the relaxed fractional coordinates put every atom within 0.16 Å of its measured place."], "notes_on_the_results": {"notes": ["Relaxed K₂Mo₂O₇: space group P-1, 22 atoms in the primitive cell, 17.08 Å³ per atom, 3.38 g/cm³", "Neighbours: K1 has 8 O (7 at 2.71 to 3.08 and 1 at 3.46 Å) [2 more O at 3.70 to 3.74 Å]. K2 has 9 O at 2.71 to 3.40 Å. Mo1 has 4 O at 1.75 to 1.85 Å [MoO₄ tetrahedron]. Mo2 has 6 O (3 at 1.74 to 1.83 and 3 at 2.10 to 2.29 Å) [MoO₆ octahedron, uneven bonds, angles 75 to 104°]. O1 has 1 Mo at 1.75 Å and 2 K at 2.71 and 2.77 Å. O2 has 1 Mo at 1.74 Å and 3 K (1 at 2.93, 1 at 3.07 and 1 at 3.46 Å). O3 and O4 have 1 Mo at 1.75 to 1.76 Å and 3 K at 2.74 to 3.08 Å. O5 has 2 Mo at 1.85 and 2.10 Å (125° apart) and 2 K at 2.99 and 3.01 Å. O6 has 2 Mo at 1.77 and 2.29 Å (141° apart) and 1 K at 2.71 Å. O7 has 2 Mo at 1.83 and 2.23 Å (104° apart) and 3 K (1 at 2.75, 1 at 3.29 and 1 at 3.40 Å). The shortest Mo–Mo distance is 3.21 Å, K–K 3.81 Å and K–Mo 3.83 Å.", "Formation energy: −2.137 eV per atom, from bcc K (space group Im-3m), Mo's fitted energy and O₂'s fitted energy.", "Magnetism: no moments survive from a start with parallel spins.", "Occupations of the d shells' natural orbitals, out of 1 for each spin, with U = 4.38 eV on Mo: Mo1, 0.42, 0.41 × 2, 0.39 × 2 in both spins; Mo2, 0.42 × 2, 0.40, 0.39, 0.36 in both spins.", "Band gap (PBE+U): 3.51 eV, indirect, from the zone-boundary point k = (0, 0.5, 0) to a point near k = (0.41, −0.36, 0.47). The least direct gap is 3.53 eV, at a point near k = (0.36, −0.42, 0.4). Here k is in the reciprocal axes of the conventional cell."]}, "run_times": {"this_calculation": ["The learned potential PET-MAD, first guess at the structure, which DFT may not use (22 atoms): 13 s on 4 vCPUs (Intel Xeon).", "PBE+U single point, 2 runs (22 atoms): 10 s (36 k-points, spin-polarised) and 14 s (120 k-points) on 16 vCPUs (Intel Xeon).", "PBE+U relaxation (22 atoms, 36 k-points, 9 steps): 12 s on 16 vCPUs (AMD EPYC).", "PBE+U single point with band energies, 3 runs (22 atoms, 120 k-points): from 15 s (bands at 126 k-points) to 55 s (bands at 53 k-points) on 16 vCPUs, summing to 91 s.", "Together these used 35 vCPU-minutes."]}}